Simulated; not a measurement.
{"material": "amorphous Al₆₇B₃₃ oxide", "family": "silicate glasses and oxynitrides", "design": {"base": "Al", "second": "B", "second_percent": 33, "third": null, "third_percent": 0, "fourth": null, "fourth_percent": 0, "nitrogen": 0}, "nominal_atomic_percent": {"Al": 26.8, "B": 13.2, "O": 60.0}, "method": "One cell of this glass, which learned potentials quenched from the melt and DFT then relaxed. One cell's values scatter about the glass's. Springs kept the hot anions from pairing. So fast a quench leaves more disorder than a real glass has, and the composition may really crystallise or unmix. VASP then calculated the cells in r²SCAN+rVV10 at one k-point, without spin. A cell counts as relaxed if no force is over 0.15 eV/Å. A learned potential proposes how the ions follow a strain or a field, and directions in which it slides are pinned. That can leave one cell's modulus a fifth too high. The moduli are Voigt's averages, an upper bound. Neighbours are counted within 1.32 times the cation's usual distance to its three nearest anions, and their means are over the cations. The mean bond length averages each kind of bond's median. The formation energy is from the elements' crystals and molecules, whose runs had their own cutoff and k-meshes, with no correction. The electrons' responses are plain r²SCAN's. The spectrum is of independent electrons on a finer mesh, with the empty bands raised by HSE06's shift. Tauc's line is fitted where α is 30,000 to 200,000 per cm, and no gap is given where it ends well below the cells' lowest transitions. The index is at 633 nm, from ε∞ in a finite field, with that spectrum's dispersion.", "check_against_measurements": {"summary": "Against measurements on dense films and bulk glasses of oxides and oxynitrides, this method's mean error, and its root-mean-square error in a change, were: density 1% low and 5% (45 cases); Young's modulus 18% low and 21% (29 cases); index 1% high and 3% (34 cases); dielectric constant κ 3% low and 37% (76 cases); Tauc gap 13% low and 23% (31 cases, and 1 with no value). Over amorphous materials of all sorts, they were 1% high and 2% for 50 bond lengths, and 1% high and 13% for 53 coordination numbers. No formation energy or thermal conductivity was compared.", "properties": {"density": {"bar": "met", "least_change_taken_as_resolved": "12%"}, "Young's modulus": {"bar": "missed, with an error in a change of 21% (23% among films), against a bar of 11% and 64% for predicting no change", "least_change_taken_as_resolved": "26%"}, "refractive index": {"bar": "missed, with an error in a change of 4.1% among films, against a bar of 3.5% and 19% for predicting no change", "least_change_taken_as_resolved": "7%"}, "dielectric constant κ": {"bar": "missed, with an error in a change of 37% (45% among films), against a bar of 15% and 90% for predicting no change", "least_change_taken_as_resolved": "57%"}, "Tauc gap": {"bar": "missed, with an error in a change of 23%, against a bar of 9% and 39% for predicting no change", "least_change_taken_as_resolved": "26%"}, "mean bond length": {"bar": "missed, with an error in a change of 2.7% among films, against a bar of 2% and 22% for predicting no change", "least_change_taken_as_resolved": "4%"}, "mean coordination number": {"bar": "missed, with an error in a change of 13% (15% among films), against a bar of 10% and 69% for predicting no change", "least_change_taken_as_resolved": "17%"}}}, "atoms_in_the_cell": {"Al": 27, "B": 13, "O": 60}, "density_g_per_cm3": 2.727, "youngs_modulus_gpa": 113.547, "mean_coordination": 4.15, "mean_bond_length_angstrom": 1.716, "formation_energy_ev_per_atom": -2.987, "bulk_modulus_gpa": 70.111, "shear_modulus_gpa": 46.155, "failures": [], "structure_from_the_learned_potential": {"cubic_cell_side_angstrom": 10.368, "positions_angstrom": {"Al": [[4.955, 1.502, 5.916], [3.33, 8.401, 4.328], [3.354, 3.197, 8.715], [8.589, 2.876, 3.88], [1.305, 9.969, 10.113], [7.263, 4.505, 1.826], [5.895, 4.442, 6.868], [4.097, 8.467, 10.312], [5.781, 3.395, 9.569], [0.413, 0.157, 2.878], [3.757, 3.168, 1.651], [9.259, 9.692, 8.212], [8.261, 8.227, 2.962], [2.712, 5.733, 7.061], [3.22, 0.163, 2.025], [9.594, 5.734, 1.054], [5.49, 7.126, 6.15], [6.022, 1.533, 1.014], [9.608, 5.432, 3.917], [2.694, 0.396, 7.112], [6.703, 8.345, 8.78], [10.128, 4.535, 6.457], [5.928, 0.325, 8.426], [7.479, 0.103, 5.511], [0.699, 4.477, 9.134], [5.814, 9.266, 3.715], [0.641, 1.821, 8.327]], "B": [[5.602, 3.523, 3.947], [7.953, 6.219, 5.281], [10.247, 0.319, 5.876], [0.222, 7.025, 7.862], [8.352, 0.615, 2.295], [7.346, 5.695, 9.615], [2.645, 0.598, 4.689], [2.404, 8.119, 8.335], [5.831, 7.139, 1.762], [0.312, 8.243, 1.56], [1.639, 6.032, 4.74], [1.264, 2.304, 0.838], [7.492, 2.335, 6.405]], "O": [[4.677, 7.373, 1.119], [4.469, 5.781, 6.772], [9.814, 8.069, 7.993], [4.577, 3.714, 3.107], [3.174, 1.574, 5.479], [4.492, 0.426, 7.319], [1.649, 7.223, 7.527], [6.49, 3.239, 0.897], [7.523, 3.568, 6.861], [9.111, 1.717, 2.653], [2.64, 9.722, 5.346], [5.001, 7.979, 4.741], [0.852, 0.832, 6.713], [2.183, 0.758, 3.401], [4.369, 1.452, 1.641], [1.036, 8.849, 2.56], [10.28, 5.709, 7.979], [5.993, 1.586, 9.622], [2.356, 4.581, 8.351], [5.771, 0.383, 4.786], [9.075, 9.821, 2.29], [8.155, 5.101, 0.194], [9.734, 3.834, 4.781], [2.957, 9.712, 0.481], [2.446, 1.741, 8.348], [7.025, 0.621, 2.055], [0.497, 8.507, 0.258], [7.583, 9.182, 4.338], [10.358, 3.33, 7.734], [6.305, 5.908, 1.944], [2.113, 9.452, 8.346], [6.741, 5.887, 5.821], [0.792, 2.775, 9.995], [6.752, 1.255, 6.937], [9.154, 5.914, 5.812], [0.608, 5.44, 0.176], [4.905, 3.272, 7.865], [3.36, 7.524, 9.021], [0.827, 6.024, 3.691], [9.571, 7.353, 1.888], [4.101, 3.537, 10.295], [4.087, 9.375, 3.02], [5.416, 3.236, 5.317], [10.319, 0.218, 4.57], [7.624, 9.846, 8.728], [8.169, 6.658, 3.976], [2.639, 6.924, 4.925], [9.014, 4.657, 2.416], [10.339, 0.37, 9.12], [7.395, 7.021, 9.55], [6.56, 8.232, 2.314], [1.484, 5.153, 5.849], [6.239, 8.281, 7.137], [6.947, 3.625, 3.488], [8.066, 1.845, 5.229], [1.059, 0.908, 1.139], [2.026, 3.032, 1.661], [9.063, 10.255, 6.52], [5.403, 9.296, 9.526], [6.489, 4.902, 8.877]]}}, "structure_relaxed_by_dft": {"cubic_cell_side_angstrom": 10.366, "positions_angstrom": {"Al": [[4.96, 1.507, 5.915], [3.334, 8.397, 4.332], [3.347, 3.194, 8.717], [8.599, 2.884, 3.865], [1.308, 9.958, 10.103], [7.258, 4.503, 1.829], [5.897, 4.443, 6.881], [4.1, 8.464, 10.309], [5.771, 3.396, 9.567], [0.418, 0.154, 2.867], [3.746, 3.171, 1.659], [9.254, 9.689, 8.201], [8.259, 8.228, 2.958], [2.708, 5.725, 7.069], [3.227, 0.161, 2.023], [9.595, 5.72, 1.063], [5.48, 7.118, 6.153], [6.014, 1.538, 1.009], [9.605, 5.438, 3.931], [2.697, 0.398, 7.108], [6.703, 8.349, 8.782], [10.12, 4.525, 6.46], [5.929, 0.333, 8.418], [7.483, 0.115, 5.506], [0.688, 4.468, 9.137], [5.813, 9.265, 3.72], [0.638, 1.817, 8.32]], "B": [[5.603, 3.526, 3.947], [7.949, 6.23, 5.292], [10.251, 0.322, 5.863], [0.209, 7.019, 7.867], [8.353, 0.619, 2.281], [7.343, 5.693, 9.616], [2.649, 0.604, 4.684], [2.407, 8.114, 8.329], [5.829, 7.138, 1.771], [0.319, 8.228, 1.55], [1.642, 6.028, 4.741], [1.25, 2.296, 0.842], [7.501, 2.342, 6.396]], "O": [[4.678, 7.369, 1.115], [4.464, 5.774, 6.778], [9.802, 8.069, 7.982], [4.579, 3.718, 3.103], [3.181, 1.582, 5.475], [4.494, 0.432, 7.315], [1.643, 7.208, 7.538], [6.479, 3.244, 0.9], [7.531, 3.575, 6.86], [9.115, 1.721, 2.639], [2.645, 9.724, 5.347], [5.004, 7.979, 4.744], [0.86, 0.837, 6.702], [2.19, 0.756, 3.392], [4.365, 1.457, 1.641], [1.036, 8.843, 2.554], [10.262, 5.701, 7.991], [5.994, 1.592, 9.615], [2.344, 4.572, 8.354], [5.774, 0.392, 4.777], [9.074, 9.816, 2.279], [8.154, 5.097, 0.204], [9.735, 3.836, 4.783], [2.957, 9.709, 0.479], [2.442, 1.735, 8.355], [7.025, 0.628, 2.04], [0.508, 8.487, 0.244], [7.589, 9.185, 4.34], [10.344, 3.32, 7.734], [6.318, 5.912, 1.968], [2.118, 9.45, 8.336], [6.735, 5.887, 5.825], [0.777, 2.77, 9.993], [6.756, 1.256, 6.929], [9.151, 5.91, 5.82], [0.613, 5.431, 0.184], [4.897, 3.271, 7.867], [3.371, 7.52, 9.012], [0.831, 6.02, 3.687], [9.564, 7.346, 1.883], [4.089, 3.531, 10.295], [4.088, 9.374, 3.024], [5.423, 3.234, 5.319], [10.319, 0.227, 4.554], [7.621, 9.85, 8.72], [8.178, 6.672, 3.984], [2.643, 6.923, 4.929], [9.008, 4.657, 2.431], [10.34, 0.364, 9.109], [7.383, 7.022, 9.557], [6.555, 8.241, 2.319], [1.479, 5.152, 5.857], [6.237, 8.272, 7.138], [6.952, 3.624, 3.487], [8.071, 1.851, 5.215], [1.047, 0.897, 1.136], [2.017, 3.019, 1.67], [9.064, 10.259, 6.512], [5.402, 9.301, 9.525], [6.489, 4.895, 8.872]]}}, "run_times": ["melt and quench on the learned potential PET-MAD-S 1.6 (with VASP's single points, to correct its pressure), 6 runs (100 atoms): 5,980 to 6,864 s each on 4 vCPUs (AMD EPYC).", "r²SCAN+rVV10 relaxation in VASP, 6 runs (100 atoms): 182 to 390 s each on 16 vCPUs (AMD EPYC, Intel Xeon).", "r²SCAN response to a field in VASP, 4 runs (100 atoms): 573 to 1,222 s each on 16 vCPUs (AMD EPYC, Intel Xeon).", "r²SCAN+rVV10 force constants in VASP, 4 runs (100 atoms): 422 to 550 s each on 16 vCPUs (AMD EPYC).", "r²SCAN+rVV10 elastic constants in VASP, 6 runs (100 atoms): 522 to 1,308 s each on 16 vCPUs (AMD EPYC, Intel Xeon).", "HSE06 levels in VASP, 4 runs (100 atoms): 81 to 898 s each on 16 vCPUs (AMD EPYC, Intel Xeon).", "r²SCAN optical spectrum in VASP, 4 runs (100 atoms): 293 to 679 s each on 16 vCPUs (AMD EPYC)."]}